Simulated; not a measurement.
{"formula": "Zn4P6N12Te", "space_group": "I-43m", "property": "Seebeck coefficient against doping and temperature", "of": {"carriers": "electrons"}, "method": {"name": "Boltzmann equation at a constant relaxation time, on r²SCAN's bands with spin–orbit coupling", "program": "The DFT code and BoltzTraP2 26.3.1", "known_error": "In our only tests with gaps over 1 eV in r²SCAN, on three oxides and TiCoSb, whose gaps reach 2.2 eV, it fell short of all 14 measured coefficients, typically by a third."}, "notes": ["BoltzTraP2 interpolated the bands from 48 k-points that symmetry leaves distinct, and misses further points near the edges by about 2 meV.", "Each mass is that of one parabolic band with as many electrons and the same conductivity or Seebeck coefficient.", "While one sign of carrier conducts, the coefficient depends on how the relaxation time changes with energy, and not on its length. The second set of values has scattering in proportion to the density of states, which in doped crystals missed measurements by more, nearly always falling short, and sometimes had the wrong sign.", "Doping only moves the Fermi level in the static crystal's bands, which is crude at 10²¹ per cm³. Phonon drag and polarons are left out, and whether the crystal can be so doped or so heated isn't calculated.", "The remaining notes are on the crystal's structure and ground state.", "The gap in r²SCAN is typically 20 to 30% too narrow, by our tests.", "With spin–orbit coupling a gap in r²SCAN is usually too narrow, so it needn't be nearer the real one than the gap without."], "caution": "Some of these results are doubtful; see the notes after them.", "structure": {"cell": {"a": 8.3}, "sites": [["Zn", "8c", 0.1804, 0.1804, 0.1804], ["P", "12d", 0.25, 0.5, 0], ["N", "24g", 0.1423, 0.1423, 0.4172], ["Te", "2a", 0, 0, 0]], "relaxed_in": "r²SCAN", "starting_structure": "a guess, made by putting other elements into another crystal's structure, and relaxing or resizing it with learned potentials"}, "values": {"net_doping_per_cm3": [1e+18, 1e+19, 1e+20, 1e+21], "seebeck_coefficient_microvolt_per_K": {"300 K": [-580, -383, -196, -58], "600 K": [-672, -474, -279, -111], "900 K": [-729, -531, -335, -155]}, "seebeck_coefficient_with_scattering_by_density_of_states_microvolt_per_K": {"300 K": [-513, -317, -141, -24], "600 K": [-606, -409, -217, -52], "900 K": [-658, -460, -265, -84]}, "conductivity_over_relaxation_time_1e18_per_ohm_m_s": {"300 K": [0.025, 0.26, 2.7, 27], "600 K": [0.027, 0.27, 2.7, 25], "900 K": [0.024, 0.24, 2.4, 21]}, "fermi_level_above_the_conduction_band_bottom_eV": {"300 K": [-0.1, -0.04, 0.03, 0.19], "600 K": [-0.26, -0.14, -0.02, 0.17], "900 K": [-0.46, -0.28, -0.09, 0.13]}, "conductivity_mass_in_electron_masses": {"300 K": [1.1, 1.1, 1.0, 1.0], "600 K": [1.1, 1.1, 1.1, 1.1], "900 K": [1.2, 1.2, 1.2, 1.3]}, "seebeck_mass_in_electron_masses": {"300 K": [2.0, 2.0, 2.0, 2.0], "600 K": [2.0, 2.0, 2.0, 2.0], "900 K": [2.1, 2.1, 2.1, 2.1]}, "highest_power_factor_over_relaxation_time_1e10_W_per_m_K2_s": {"300 K": 12, "600 K": 32, "900 K": 51}, "doping_at_that_power_factor_per_cm3": {"300 K": 3e+20, "600 K": 6e+20, "900 K": 1e+21}, "seebeck_coefficient_at_that_power_factor_microvolt_per_K": {"300 K": -123, "600 K": -142, "900 K": -155}, "gap_of_these_bands_eV": 4.87}, "ground_state": {"method": "r²SCAN", "program": "dft", "energy_above_hull_meV_per_atom": 0, "magnetic_order": "none"}, "notes_on_the_results": {"notes": ["The bands have a gap of 4.87 eV, against a gap of 5.00 eV without spin–orbit coupling.", "Within 0.3 eV of their bottom, the conduction bands have minima at Γ (one valley), at Γ (one valley, shared by 2 bands, 0.04 eV higher) and at Γ (one valley, 0.10 eV higher).", "The highest power factor is sought among the dopings of 10¹⁷ to 10²¹ per cm³ that give the coefficient the carriers' own sign, and leave the Fermi level within 0.5 eV of the gap. At 900 K it is still rising at one of those limits."]}, "run_times": {"this_property": ["r²SCAN+SOC single point with band energies, 3 runs (23 atoms, 32 k-points): from 10 s (bands at 2 k-points) to 48 s (bands at 70 k-points) on 16 vCPUs (AMD EPYC), summing to 79 s.", "BoltzTraP2, band interpolation and Boltzmann transport (23 atoms, 28 bands, 48 irreducible k-points): 15 s on 4 vCPUs (AMD EPYC).", "BoltzTraP2, band interpolation and search for valleys (23 atoms, 28 bands, 48 irreducible k-points): 4 s on 4 vCPUs (AMD EPYC).", "Together these used 22 vCPU-minutes."]}}